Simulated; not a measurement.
{"formula": "PbSO4", "space_group": "Pnma", "property": "the electronic and static permittivities, Born charges and optical vibrations at Γ", "method": {"name": "the dielectric response, starting from the crystal as relaxed in r²SCAN", "program": "our DFT code", "run_in": "r²SCAN", "as_run": ["Our DFT code calculated the response to a field and the vibrations at Γ by perturbation theory in r²SCAN, for the relaxed crystal."], "by_quantity": ["birefringence: r²SCAN, of the electrons alone, at long wavelengths; in size", "refractive index: r²SCAN, of the electrons alone, at long wavelengths"], "in_general": "Perturbation theory gives the electronic permittivity and, except in most magnets, the Born charges. Where it can't take the ground state's functional, another stands in. Harmonic vibrations give the ions' part. Against measurements, r²SCAN's electronic permittivity was typically 5% off (HSE06's 2%), at worst 31% high or 66% low, and the top frequency 3%. Across 120 crystals, r²SCAN's static permittivity was typically 4% off below 20, and 21% above. Our DFT code gives the electrons' response and force constants. A repeat uses VASP. Our own scripts take slopes where runs give only forces or Berry phases, impose symmetry and sum rules, find the modes, and apply Gonze and Lee's formulas."}, "notes": ["Our DFT code calculated the response to a field and the vibrations at Γ by perturbation theory in r²SCAN, for the relaxed crystal."], "caution": "Some of these results are doubtful; see the notes after them.", "structure": {"cell": {"a": 8.455, "b": 5.417, "c": 6.983}, "sites": [["Pb", "4c", 0.1914, 0.25, 0.1696], ["S", "4c", 0.065, 0.25, 0.6822], ["O", "4c", 0.1958, 0.25, 0.5408], ["O", "4c", 0.4087, 0.25, 0.9082], ["O", "8d", 0.0815, 0.0264, 0.8059]], "relaxed_in": "r²SCAN", "starting_structure": "a measured one from the Crystallography Open Database"}, "values": {"electronic_permittivity": 3.52, "static_permittivity": null, "refractive_index": 1.877, "birefringence": 0.019, "lowest_optical_vibration_at_Γ_in_cm⁻¹": -21, "highest_vibration_at_Γ_without_the_longitudinal_shift_in_cm⁻¹": 1210, "highest_vibration_at_Γ_with_the_longitudinal_shift_in_cm⁻¹": 1223}, "notes_on_the_results": {"notes": ["Electronic permittivity ε∞, with the ions held: 3.57 along a, 3.51 along b and 3.49 along c, with a mean of 3.52. Well below the gap and above the vibrations, the mean gives a refractive index of 1.877, and the birefringence is 0.019.", "Born charges in e, as means over directions: Pb +3.50 (principal values +3.21, +3.33 and +3.96), S +3.85 (principal values +3.63, +3.66 and +4.27), O1 −1.79 (principal values −2.77, −1.41 and −1.19), O2 −1.68 (principal values −2.90, −1.15 and −1.00), O3 −1.94 (principal values −2.72, −1.67 and −1.43).", "The static permittivity is too unsure to count as a result. A vibration at Γ is imaginary, at 21i cm⁻¹, so in r²SCAN the crystal would distort, unless zero-point motion or heat holds it. The ions' response holds only at a minimum. Moving the atoms along the vibration at 21i cm⁻¹ would lower the space group to P2_1/c. As calculated, the static permittivity would be 36.9 along a, 95.8 along b and 26.9 along c, with a mean of 53.2.", "Optical vibrations at Γ, without the longitudinal shift, run from 21i to 1210 cm⁻¹, and number 69. The lowest one's kinetic energy is 79% Pb and 21% O, and the highest one's 56% O and 44% S. With the field that a long polar wave brings, the highest frequency in any direction is 1223 cm⁻¹.", "By site, the lowest vibration's kinetic energy is 79% Pb and 10% O2."], "on_the_method": {"caveats": ["The static permittivity is too unsure to count as a result. A vibration at Γ is imaginary, at 21i cm⁻¹, so in r²SCAN the crystal would distort, unless zero-point motion or heat holds it."]}}, "run_times": {"this_calculation": ["Our DFT code, r²SCAN DFPT Γ-point phonons, permittivity and Born charges with their ground state (24 atoms, 36 k-points, 144-point k-mesh for the field's response in a reduced basis): 4.5 min on 16 vCPUs (AMD EPYC)."]}}